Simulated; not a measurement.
{"formula": "Rb2Pu3TiO12", "space_group": "R-3", "property": "Bader charges", "method": {"name": "r²SCAN+U (U = 1 eV on Pu and 1.4 eV on Ti), with Bader's analysis of the density", "program": "our DFT code", "known_error": "In our tests on over 100 crystals, our DFT code's and VASP's mean charges of an element differed by 0.01 e in the median, and by about 0.3 e at most, in perchlorates, where our DFT code's match a calculation with all the electrons."}, "notes": ["A Bader charge is not an oxidation state: in a salt it's usually smaller, and in an alloy it also counts how the atoms share the space.", "Our own script averages the atoms' charges, and gives any maximum of the density on a bond between two like atoms of a non-metal or metalloid to those atoms.", "The values leave out spin–orbit coupling.", "The remaining notes are on the crystal's structure and ground state.", "An order of f orbitals can distort a crystal far more here than it really does.", "r²SCAN+U can choose the wrong magnetic order, or give one to a crystal that really has none."], "caution": "The crystal's structure or ground state is in some doubt; see the notes after the results.", "values": {"mean_charges_e": {"Rb": 0.92, "Pu": 2.71, "Ti": 2.42, "O": -1.03}, "mean_basin_volumes_Å3": {"Rb": 30.4, "Pu": 14.2, "Ti": 6.8, "O": 16.2}}, "structure": {"cell": {"a": 7.752, "c": 17.776}, "sites": [["Rb", "6c", 0, 0, 0.3602], ["Pu", "9d", 0.5, 0, 0.5], ["Ti", "3a", 0, 0, 0], ["O", "18f", 0.0759, 0.5091, 0.868], ["O", "18f", 0.0938, 0.5723, 0.6055]], "relaxed_in": "r²SCAN+U (U = 1 eV on Pu and 1.4 eV on Ti)", "starting_structure": "a calculated one from the Alexandria database"}, "ground_state": {"method": "r²SCAN+U", "program": "our DFT code", "energy_above_hull_meV_per_atom": 114, "magnetic_order": "ferromagnetic"}, "notes_on_the_results": {"notes": ["The remaining notes are on the crystal's structure and ground state.", "The crystal's relaxation began in space group R-3m with 18 atoms in the primitive cell, and didn't keep that symmetry.", "The ground state's moments on plutonium are the spins alone, without the orbital moments that spin–orbit coupling brings. The real moments on plutonium, and their order, may be quite different, or they may vanish."]}, "run_times": {"this_property": ["Our DFT code, r²SCAN+U single point with Bader charges (18 atoms, 196 k-points, spin-polarised): 38 s on 16 vCPUs (Intel Xeon)."]}}